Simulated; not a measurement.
{"formula": "SrAlSn3", "space_group": "I4mm", "property": "optical response and colour of a metal", "method": {"name": "r²SCAN", "program": "dft", "known_error": "In our tests on 21 metals, its reflectance near 633 nm missed the measured one by 4 percentage points in the median, but by 19 to 28 in copper, TiN and AuAl₂, and in an earlier test by 38 in VN."}, "notes": ["The spectrum is that of independent particles, without local fields or spin–orbit coupling. The free electrons' damping isn't calculated, but taken as 0.1 eV. The transitions between bands are smeared by 0.1 eV, and their lifetimes, which would smooth peaks and dips, are left out.", "A reflectance is a flat surface's at normal incidence, and the colour is that of its mirror reflection in daylight. They and ε are means over polarisations. The film is free-standing and has that mean ε, and the sunlight is AM1.5G. The sphere is far smaller than the wavelength, and a value for a range is a mean over photon energy.", "The lowest plasmon is taken as the first energy at which ε₁ rises through zero with an ε₂ under 2, or under 5 if that zero is sharp. The strongest peak of energy loss can lie far higher. Over 8 eV ε₁ often grazes zero, so the plasmon can be many eV wide, and another zero could have counted. Its energy hasn't been tested against measurement.", "The remaining notes are on the crystal's structure and ground state.", "r²SCAN puts grey tin, the reference for Sn, about 0.1 eV per atom too far below white tin, the metal (against the real difference in Mehl et al., arXiv:2010.07168). So a metal's formation energy can be about 0.1 eV too high for each Sn atom, as our fit to measured intermetallics also finds, with a wide scatter. That changes its energy above the hull only where elemental Sn is a competing phase."], "values": {"unscreened_plasma_energy_of_free_electrons_eV": 6.01, "least_unscreened_plasma_energy_over_polarisations_eV": 1.68, "polarisation_of_plasmon_and_onset": "across c", "lowest_plasmon_eV": 12.31, "interband_onset_eV": null, "reflectance_percent": {"450 nm": 66, "550 nm": 60, "633 nm": 60, "650 nm": 59}, "permittivity_at_633_nm": {"ε1": 2.4, "ε2": 25}, "interband_ε2": {"0.5 eV": 36, "0.75 eV": 15, "1 eV": 8.5, "1.25 eV": 9.9, "1.5 eV": 14, "2 eV": 24, "3 eV": 19, "5 eV": 4.7}, "colour_CIELAB": {"L*": 82, "a*": 3, "b*": -4, "C*": 5}, "sunlight_absorbed_by_an_opaque_piece_percent": 37, "daylight_through_a_10_nm_film_percent": 20, "width_of_hyperbolic_range_eV": 0.7, "absorption_of_a_small_sphere_in_water_um2_per_um3": {"400 to 700 nm": 9.9, "700 to 1350 nm": 3.9}, "mean_interband_ε2_from_800_to_2500_nm": 14}, "structure": {"cell": {"a": 5.313, "c": 10.17}, "sites": [["Sr", "2a", 0, 0, 0], ["Al", "2a", 0, 0, 0.3502], ["Sn", "2a", 0, 0, 0.6168], ["Sn", "4b", 0, 0.5, 0.2505]], "relaxed_in": "r²SCAN", "starting_structure": "a calculated one from the Alexandria database"}, "ground_state": {"method": "r²SCAN", "program": "dft", "energy_above_hull_meV_per_atom": 102, "magnetic_order": "none"}, "notes_on_the_results": {"notes": ["The free electrons' plasma energy is 6.01 eV (7.3 across c and 1.7 along c). The plasmon is given for light polarised across c, where the crystal conducts best. With the transitions between bands, the lowest plasmon lies at 12.31 eV, where that polarisation's ε₁ rises through zero and ε₂, with the free electrons' part, is 0.19.", "Up to 8 eV, the mean ε₂ of the transitions between bands has a local peak of 27 at 2.6 eV. For light polarised across c, the ε₂ of the transitions between bands is already over 1 at 0.3 eV, the lowest energy that is looked at, so no onset is given. A clear window, in which it stays under 1 just above the plasmon, is looked for only where the plasmon lies under 5 eV.", "At 633 nm, by axis, ε is −8.1 + 28i across c and 24 + 21i along c. Depending on the polarisation, it reflects 64% across c and 51% along c, a contrast of 13 points.", "The absorption of a small sphere of it in water has no strong, clear peak between 0.5 and 5 eV, but rises to 100 μm² per μm³ by 5 eV. The sphere's plasmon needs ε₁ near −3.5 and a small ε₂.", "From 0.60 eV to 1.30 eV the crystal is hyperbolic: ε₁ is negative for one polarisation and positive for another, and in both larger in size than ε₂. The loss matters least at 0.84 eV, where ε is −74 + 23i across c and 14 + 4.1i along c. Its lower end is set by the positive ε₁, and just beyond it ε is 8.2 + 8.5i along c. Its upper end is set by the negative ε₁, and just beyond it ε is −15 + 16i across c.", "The remaining notes are on the crystal's structure and ground state.", "The crystal's relaxation began in space group Fmm2 with 5 atoms in the primitive cell, and ended within 0.03 Å of the higher symmetry of space group I4mm."]}, "run_times": {"this_property": ["r²SCAN single point with independent-particle optics (5 atoms, 432 k-points, 74 bands, k·p interpolation between the k-points): 39 s on 4 vCPUs (AMD EPYC)."]}}